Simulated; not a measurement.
{"formula": "HgF2", "space_group": "Fm-3m", "property": "relaxed structure and ground state", "method": {"name": "PBE", "program": "dft", "in_general": "The crystal is relaxed with density functional theory in a plane-wave PAW code, using PBE, a GGA functional, with spin. DFT starts from a learned potential's guess (PET-MAD or PET-OMat) where that lies near the starting structure, and from the starting structure too where the guess goes far. A few collinear magnetic orders are tried wherever a moment survives, and the relaxation keeps the starting symmetry unless such an order lowers it. All this is at 0 K, for perfectly ordered crystals, without zero-point energy, spin–orbit coupling, a Hubbard U or long-range dispersion forces."}, "values": {"volume_Å3_per_atom": 14.98, "density_g_per_cm3": 8.81, "formation_energy_eV_per_atom": -1.388, "band_gap_eV": 0.93, "least_direct_gap_eV": 0.93, "magnetic_order": "none"}, "structure": {"cell": {"a": 5.644}, "sites": [["Hg", "4a", 0, 0, 0], ["F", "8c", 0.25, 0.25, 0.25]], "relaxed_in": "PBE", "starting_structure": "a measured one from the Crystallography Open Database", "before_relaxation": {"space_group": "Fm-3m", "cell": {"a": 5.54}, "sites": [["Hg", "4a", 0, 0, 0], ["F", "8c", 0.25, 0.25, 0.25]]}}, "measured": ["Measured at an unlisted temperature: a = 5.540 Å (Ebert and Woitinek, Zeitschrift für anorganische und allgemeine Chemie, 1933; COD 1010580). Cells that old were often given in kX units, and so may be 0.2% too short. The relaxed volume is 5.7% larger."], "notes_on_the_results": {"notes": ["Relaxed HgF₂: space group Fm-3m, 3 atoms in the primitive cell, 14.98 Å³ per atom, 8.81 g/cm³", "Neighbours: Hg has 8 F at 2.44 Å [HgF₈ cube]. F has 4 Hg at 2.44 Å. The shortest Hg–Hg distance is 3.99 Å.", "Formation energy: −1.388 eV per atom, from bcc Hg (space group Im-3m; PBE puts this form 12 meV per atom lower than α-Hg) and F₂ molecules.", "Magnetism: no moments survive from a start with parallel spins.", "Band gap (PBE): 0.93 eV, direct, at Γ."]}, "run_times": {"this_calculation": ["PBE single point, 2 runs (3 atoms): 1 s (1,024 k-points) and 2 s (6×6×6 k-mesh, spin-polarised) on 4 vCPUs (Intel Xeon).", "PBE relaxation, 2 runs (3 atoms): 2 s (432 k-points, 5 steps) and 2 s (1,024 k-points, 2 steps) on 4 vCPUs.", "PBE single point with band energies, 2 runs (3 atoms, 8×8×8 k-mesh): 1 s (bands at 2 k-points) and 3 s (bands at 108 k-points) on 4 vCPUs.", "Together these used 44 vCPU-seconds."]}}